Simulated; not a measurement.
{"formula": "CoNi14Al", "space_group": "Amm2", "property": "electric field gradients and quadrupole couplings", "method": {"name": "r²SCAN", "program": "our DFT code", "known_error": "In our tests on 74 crystals, none a known magnet or with a U, 83 quadrupole couplings lay typically 10% from the measured ones, but small ones can be far off, and in four salts with nearly degenerate d orbitals Fe's Mössbauer splittings were mostly 1.6 to 3 times too large."}, "notes": ["The gradients are for atoms at rest. Vzz is the tensor's principal value of largest size. A coupling is the size of eQVzz/h, for the isotope's tabulated quadrupole moment Q (Stone, IAEA, INDC(NDS)-0833, 2021). A site's number counts its element's sites in the structure's order.", "The gradients are those of the magnetic state, whose order, uneven filling of the orbitals or slight distortion can give a site a gradient or an asymmetry that the structure's symmetry forbids. Where it makes a site's atoms differ, the largest is given. An NQR line leaves out the hyperfine field of that order, which would split it.", "The remaining notes are on the crystal's structure and ground state.", "r²SCAN puts the magnetic metals Cr, Fe and Co too low in energy beside many of their compounds, so one that has been made can seem unstable, most of all where that element is among its competing phases.", "r²SCAN can give a metal moments that are too large, or that the real one lacks, and can choose the wrong order."], "caution": "Some of these results are doubtful; see the notes after them.", "structure": {"cell": {"a": 8.076, "b": 4.939, "c": 8.551}, "sites": [["Co", "2a", 0, 0, 0], ["Ni", "2b", 0.5, 0, 0.1692], ["Ni", "2b", 0.5, 0, 0.6699], ["Ni", "4c", 0.2491, 0, 0.837], ["Ni", "4c", 0.2512, 0, 0.3364], ["Ni", "4d", 0, 0.2492, 0.7514], ["Ni", "4e", 0.5, 0.2503, 0.4186], ["Ni", "8f", 0.25, 0.2489, 0.0863], ["Al", "2a", 0, 0, 0.5014]], "relaxed_in": "r²SCAN", "starting_structure": "a calculated one from the Alexandria database"}, "values": {"sites": {"Co": {"Vzz_1e21_V_per_m2": -3.86, "asymmetry": 0.5, "isotope": "59Co", "quadrupole_coupling_size_MHz": 39.2, "highest_NQR_line_MHz": 8.18}, "Ni1": {"Vzz_1e21_V_per_m2": 2.04, "asymmetry": 0.14, "isotope": "61Ni", "quadrupole_coupling_size_MHz": 7.98, "highest_NQR_line_MHz": 4.0}, "Ni2": {"Vzz_1e21_V_per_m2": -1.22, "asymmetry": 0.26, "isotope": "61Ni", "quadrupole_coupling_size_MHz": 4.8, "highest_NQR_line_MHz": 2.43}, "Ni3": {"Vzz_1e21_V_per_m2": 1.11, "asymmetry": 0.04, "isotope": "61Ni", "quadrupole_coupling_size_MHz": 4.36, "highest_NQR_line_MHz": 2.18}, "Ni4": {"Vzz_1e21_V_per_m2": 1.23, "asymmetry": 0.65, "isotope": "61Ni", "quadrupole_coupling_size_MHz": 4.82, "highest_NQR_line_MHz": 2.57}, "Ni5": {"Vzz_1e21_V_per_m2": -0.86, "asymmetry": 0.52, "isotope": "61Ni", "quadrupole_coupling_size_MHz": 3.37, "highest_NQR_line_MHz": 1.76}, "Ni6": {"Vzz_1e21_V_per_m2": -0.7, "asymmetry": 0.65, "isotope": "61Ni", "quadrupole_coupling_size_MHz": 2.74, "highest_NQR_line_MHz": 1.46}, "Ni7": {"Vzz_1e21_V_per_m2": -0.72, "asymmetry": 0.64, "isotope": "61Ni", "quadrupole_coupling_size_MHz": 2.81, "highest_NQR_line_MHz": 1.5}, "Al": {"Vzz_1e21_V_per_m2": 0.14, "asymmetry": 0.26, "Vzz_axis": "along c", "isotope": "27Al", "quadrupole_coupling_size_MHz": 0.48, "highest_NQR_line_MHz": 0.142}}}, "ground_state": {"method": "r²SCAN", "program": "our DFT code", "energy_above_hull_meV_per_atom": 45, "magnetic_order": "ferromagnetic"}, "notes_on_the_results": {"notes": ["By Löwdin's projections, Al's p orbital along the axis of Vzz holds 0.92 electrons, and the two across it 0.93 each on average. These counts move charge from anions to cations, so they compare only between sites with like neighbours, and to about 0.03 electron. In our tests an imbalance of under 0.2 electron followed the gradient poorly.", "The gradient at Ni1, Ni2, Ni3, Ni4, Ni5, Ni6 and Ni7 is less sure than the known error says. In our repeats of gradients over 0.3 × 10²¹ V/m² that passed our other checks, our DFT code's and VASP's sizes differed by over a quarter at 17 of 48 sites of Ni and 12 of 44 of Ir, against 4% of all others.", "At Co, Ni1, Ni2, Ni3, Ni4, Ni5, Ni6 and Ni7, a coarser mesh of k-points may change the gradient by up to a quarter, or by 0.04 × 10²¹ V/m² where it is small."]}, "run_times": {"this_property": ["Our DFT code, r²SCAN single point with electric field gradients, 2 runs (16 atoms, spin-polarised): 3.6 min (480 k-points) and 8.1 min (1,080 k-points) on 16 vCPUs (Intel Xeon).", "Our DFT code, r²SCAN single point (16 atoms, 1,372 k-points, spin-polarised): 9.0 min on 16 vCPUs (Intel Xeon).", "Together these used 5.5 vCPU-hours."]}}